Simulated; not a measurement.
{"formula": "Ta5Te2", "space_group": "I4/mmm", "property": "relaxed structure and formation energy", "method": {"name": "r²SCAN+rVV10", "program": "dft", "known_error": "On layered crystals in our tests, it missed measured formation enthalpies by 0.08 eV per atom and volumes by 1.9% on average. Its competing phases and elements may have used any of our builds. Put on one zero, their energies agreed within 0.13 meV per atom in nine of ten, but about one magnetic run in fifty ended in another state."}, "notes": ["A learned potential took the relaxation's first steps, and DFT finished it. No distortion of lower symmetry was looked for, except any that an order of spins or orbitals brings, so the crystal may be unstable against one.", "The values with spin–orbit coupling rest on a further run, with no atom moved. All the others leave it out.", "The hull is built from a list of measured and predicted phases of these elements, in the same method. Most of those were relaxed by a learned potential and then loosely by DFT, which in a few left the potential's cell as it was.", "In our tests the cohesive energies of 22 transition metals missed by 0.4 eV per atom on average, and a compound carries its elements' errors in proportion.", "The states at the Fermi level are averaged over about 0.1 eV.", "A label such as Ta1 counts that element's sites, in the structure's order.", "The formation energy is relative to bcc Ta and trigonal Te.", "Our list of phases has no other structure of this formula, so none was compared."], "structure": {"cell": {"a": 3.435, "c": 25.083}, "sites": [["Ta", "2a", 0, 0, 0], ["Ta", "4e", 0, 0, 0.1227], ["Ta", "4e", 0, 0, 0.4377], ["Te", "4e", 0, 0, 0.3154]], "relaxed_in": "r²SCAN+rVV10", "before_relaxation": {"source": "a guess, made by putting other elements into another crystal's structure, and relaxing or resizing it with learned potentials", "space_group": "I4/mmm", "cell": {"a": 3.476, "c": 24.196}, "sites": [["Ta", "2a", 0, 0, 0], ["Ta", "4e", 0, 0, 0.1275], ["Ta", "4e", 0, 0, 0.436], ["Te", "4e", 0, 0, 0.312]]}}, "values": {"formation_energy_eV_per_atom": -0.224, "energy_above_hull_meV_per_atom": 0, "cohesive_energy_eV_per_atom": 6.9, "band_gap_eV": 0.0, "states_at_fermi_level_per_eV_per_atom": 0.55, "unenhanced_sommerfeld_coefficient_mJ_per_K2_per_mol_of_atoms": 1.3, "density_g_per_cm3": 13.01, "volume_Å3_per_atom": 21.14, "magnetic_order": "none", "formation_energy_with_spin_orbit_eV_per_atom": -0.226, "band_gap_with_spin_orbit_eV": 0.0, "states_at_fermi_level_with_spin_orbit_per_eV_per_atom": 0.59, "dimensions_of_bonding": 2, "is_polar": false, "nearest_neighbours_Å": {"Ta–Ta": 2.86, "Ta–Te": 2.88}, "neighbours": {"Ta1": "14 Ta (8 at 2.89, 2 at 3.08 and 4 at 3.44 Å)", "Ta2": "9 Ta (4 at 2.86, 1 at 3.08 and 4 at 3.44 Å) and 4 Te at 2.88 Å", "Ta3": "13 Ta at 2.86 to 3.44 Å and 1 Te at 3.07 Å", "Te": "5 Ta (4 at 2.88 and 1 at 3.07 Å) and 4 Te at 3.44 Å"}, "lowest_mixture_of_other_formulas": [{"formula": "Ta21Te13", "space_group": "P6mm", "share_of_atoms": 0.747, "formation_energy_eV_per_atom": -0.295, "structure_is_from": "the Materials Project"}, {"formula": "Ta", "space_group": "P-42_1m", "share_of_atoms": 0.253, "formation_energy_eV_per_atom": -0.005, "lies_below_the_elements_reference": true, "structure_is_from": "the Materials Project"}], "energy_above_that_mixture_meV_per_atom": -2}, "notes_on_the_results": {"notes": ["Through its 4 Te, Ta2 shares edges with 4 Ta, and corners with 8 Ta (Ta–Te–Ta 57 to 115°). Through its 1 Te, Ta3 shares corners with 4 Ta (Ta–Te–Ta 57°).", "The strongest bonds, judged by their lengths, form layers, and the shortest contact between those is Te–Te at 4.08 Å.", "No lower state came from starting with parallel or opposed spins."]}, "run_times": {"relaxation_and_ground_state": ["The learned potential PET-MAD, first guess at the structure, which DFT may not use (7 atoms): 10 s on 4 vCPUs (Intel Xeon).", "r²SCAN+rVV10 single point, 7 runs: from 7 s (7 atoms, 200 k-points, light settings) to 34 s (14 atoms, 100 k-points, spin-polarised, light settings) on 4 vCPUs, summing to 1.8 min.", "r²SCAN+rVV10 single point, 3 runs (14 atoms, 100 k-points, spin-polarised, light settings): 7 to 10 s each on 16 vCPUs (AMD EPYC), summing to 27 s.", "r²SCAN+rVV10 relaxation (7 atoms, 256 k-points, 7 steps): 17 s on 4 vCPUs (AMD EPYC).", "r²SCAN+rVV10 relaxation (7 atoms, 675 k-points, 6 steps): 12 s on 16 vCPUs (AMD EPYC).", "r²SCAN+rVV10 single point with band energies (7 atoms, 288 k-points, bands at 157 k-points): 7 s on 16 vCPUs (AMD EPYC).", "r²SCAN+rVV10 single point with density of states (7 atoms, 144 k-points, 1,152-point k-mesh for the density of states): 12 s on 4 vCPUs (AMD EPYC).", "r²SCAN+rVV10+SOC single point with density of states (7 atoms, 144 k-points, 1,152-point k-mesh for the density of states): 12 s on 16 vCPUs (AMD EPYC).", "Together these used 25 vCPU-minutes."]}}